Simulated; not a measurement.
{"subject": "Diffusion of one Pt adatom at an A step (with a square microfacet) of Rh(111)", "series": ["Adatoms at an A step (with a square microfacet) of Rh(111), in which the adatom changes", "Pt adatoms at an A step (with a square microfacet) of metals' close-packed faces, in which the substrate's metal changes"], "substrate": "The cell has Rh₈₀ and one adatom, in 10.69 × 11.02 Å at 90°, and is 24.1 Å high. It was cut from the fcc crystal (a = 3.780 Å in PBEsol), with close-packed rows along x, and its lowest 40 atoms are held. The slab is the vicinal (3 2 2) face, whose straight steps have no kinks and lie only four or five rows apart. The clean slab was relaxed in each semilocal method, also from one random shake, which found nothing lower by over 0.02 eV. No other reconstruction was tried, whatever the real face does.", "method": {"PBEsol": "Plane-wave PAW in the DFT code, with a cutoff of 420 eV (the middle of a smooth one), 3 × 3 k-points centred on Γ, Gaussian smearing of 0.15 eV extrapolated to zero, and a dipole correction. Sites and saddles were run without spin, unless a test of each found a lower magnetic state. Each site and saddle is converged to 0.03 eV/Å on DFT's own forces, and each saddle's DFT curvature along its path is negative or nearly zero, unless a doubt says otherwise. Forces had an SCF tolerance of 1e-6 eV an atom, which is looser than the default. Each energy had the default, and the program's search for lower electronic states. In a magnetic slab that search keeps the order of the slab's moments.", "r²SCAN+rVV10": "Converged in the same way at its own lattice constant (+0.2%), with a cutoff of 570 eV. Its points began at PBEsol's, and it had no search of its own for other sites or paths.", "RPBE": "Converged in the same way at its own lattice constant (+1.9%), with a cutoff of 420 eV. Its points began at PBEsol's, and it had no search of its own for other sites or paths.", "search": "The learned potential PET-MAD-S v1.6.0, corrected to this case's 29 PBEsol points, proposed the structures. From 18 unlike places it found 7 sites and traced 9 paths between sites, and 3 exchanges with one surface atom, of which DFT followed the lowest if it came within about 0.6 eV of the hops. Every energy here is DFT's, but which sites a saddle joins, and the stability of each point in other directions, rest on that corrected potential.", "left_out": "The energies have no zero-point or thermal part, and no spin–orbit coupling. The cell is neutral, and the surface has no defects but those named."}, "known_errors": ["Against 5 measured barriers along steps, r²SCAN+rVV10's median error is 35% (0.27 eV), and against 10 measured Ehrlich–Schwoebel barriers it is 0.15 eV (120% of their mean size), with 0.68 eV the worst. PBEsol's are 39% and 136%, and RPBE's 30% and 98%. Always guessing the median measured value would err by 18% and 0.05 eV (44%), so both miss our marks. It was noticed afterwards that one measured descent probably counts from a trap at the step's brink. Counted so, r²SCAN+rVV10's median error falls to 0.10 eV (85%), which still misses. Real steps have kinks, at which descent can be easier. On flat faces, mostly of metals, r²SCAN+rVV10's barriers have a median error of 26% against 87 measurements, which misses our mark of 20%.", "Against 26 measured adsorption energies of metal atoms, nearly all on metals, r²SCAN+rVV10's median error is 26% (0.53 eV; always guessing the measured median gives 15%), and it binds too strongly in 21. That misses our mark of 10%.", "A harder search from other starts, begun on another potential, was made for 7 random cases of this sort (1 slower one had not ended, and may do worse). It changed none of 27 barriers by over 0.03 eV, and 1 more had a value in only one of the searches. Rearranged structures are only met by chance, and it met one over 0.1 eV below the usual search's lowest in none of those cases.", "In 4 random cases at steps, one more layer with a finer k-mesh and more vacuum changed barriers by a mean of 0.02 eV (4% of their mean size) and at most 0.05 eV, and adsorption energies by a mean of 0.01 eV (1% or less of their mean size) and at most 0.01 eV. It changed one case's Ehrlich–Schwoebel barriers by more, from +0.09 to -0.06 eV by a hop, and from -0.07 to -0.16 by exchange. Wider terraces weren't tried. "], "meanings": "An adsorption energy is from the clean slab and the free atom, and is negative where the atom binds. The terrace's hop runs along the step, between the first and second rows behind the edge's own. A barrier for descending counts from the lowest site at the brink, or from the terrace's if the brink has none. An Ehrlich–Schwoebel barrier is the descent's saddle less that of the terrace's hop. In an exchange the adatom takes the place of an atom of the edge, and pushes it out to the step's foot. Exchange on the terrace and along the foot isn't covered, though on some (100) faces it is the terrace's easier move.", "doubts": ["Some of these results are doubtful; see the notes after them."], "energies_eV": {"barrier for hopping on the terrace": {"PBEsol": 0.185, "r²SCAN+rVV10": 0.2, "RPBE": 0.17}, "barrier for hopping along the step's foot": {"PBEsol": 0.71, "r²SCAN+rVV10": 0.666, "RPBE": 0.6}, "barrier for descending by a hop": {"PBEsol": 0.587, "r²SCAN+rVV10": 0.537, "RPBE": 0.457}, "Ehrlich–Schwoebel barrier, by a hop": {"PBEsol": 0.337, "r²SCAN+rVV10": 0.332, "RPBE": 0.228}, "barrier for descending by exchange": {"PBEsol": 0.488, "r²SCAN+rVV10": 0.397, "RPBE": 0.485}, "Ehrlich–Schwoebel barrier, by exchange": {"PBEsol": 0.238, "r²SCAN+rVV10": 0.193, "RPBE": 0.256}, "energy at the step's foot, from the terrace": {"PBEsol": -1.234, "r²SCAN+rVV10": -1.188, "RPBE": -0.926}, "adsorption energy at the step's foot": {"PBEsol": -6.435, "r²SCAN+rVV10": -6.142, "RPBE": -4.96}}, "agreement_between_methods": ["The barrier for hopping along the step's foot spans 0.110 eV among these 3 methods, or 17% of their mean size.", "The adsorption energy at the step's foot spans 1.475 eV among these 3 methods, or 25% of their mean size.", "Of descent by a hop and descent by exchange, descent by a hop is lower in RPBE, while descent by exchange is lower in PBEsol and r²SCAN+rVV10.", "They agree on the sign of each energy that more than one of them gives."], "rates_per_second": {"about": "At 25, 100, 250 and 400 °C, for crossing one copy of that saddle from the site that its barrier counts from, by transition-state theory with no tunnelling or recrossing. Every method takes PBEsol's prefactors, which treat the adatom alone, on a held slab, as a quantum harmonic oscillator. The prefactors haven't been checked against measurements, and an error of 0.1 eV in a barrier changes a rate 49-fold at 25 °C and 5.6-fold at 400 °C.", "hopping on the terrace": {"prefactor": "1.5e12, 1.5e12, 1.5e12, 1.5e12 (from vibrations of 1.9, 2.0 and 4.5 THz at the site, and 2.6 and 4.4 THz across the saddle)", "note": "The barrier is under 3 kT from 400 °C in RPBE. The motion is then no longer by separate hops, and the rate is only a scale.", "PBEsol": "1.1e9, 4.7e9, 2.4e10, 6.1e10", "r²SCAN+rVV10": "6.2e8, 2.9e9, 1.8e10, 4.7e10", "RPBE": "2.0e9, 7.5e9, 3.4e10, 7.9e10", "fastest_over_slowest": "3.2, 2.5, 1.9, 1.7"}, "hopping along the step's foot": {"prefactor": "3.3e12, 3.3e12, 3.3e12, 3.3e12 (from vibrations of 2.6, 3.0 and 4.0 THz at the site, and 2.2 and 4.3 THz across the saddle)", "PBEsol": "3.3e0, 8.5e2, 4.7e5, 1.6e7", "r²SCAN+rVV10": "1.8e1, 3.3e3, 1.3e6, 3.4e7", "RPBE": "2.4e2, 2.6e4, 5.4e6, 1.1e8", "fastest_over_slowest": "72, 31, 11, 6.7"}, "descending by a hop": {"prefactor": "1.5e12, 1.5e12, 1.5e12, 1.5e12 (from vibrations of 1.9, 2.0 and 4.5 THz at the site, and 2.6 and 4.4 THz across the saddle)", "PBEsol": "1.8e2, 1.7e4, 3.3e6, 6.0e7", "r²SCAN+rVV10": "1.2e3, 8.3e4, 9.9e6, 1.4e8", "RPBE": "2.8e4, 1.0e6, 5.9e7, 5.6e8", "fastest_over_slowest": "1.6e2, 57, 18, 9.4"}, "descending by exchange": {"prefactor": "1.5e12, 1.5e12, 1.5e12, 1.5e12 (assumed to be that for hopping on the terrace, so these rates may be tenfold off or more)", "PBEsol": "8.4e3, 3.8e5, 2.9e7, 3.3e8", "r²SCAN+rVV10": "2.9e5, 6.4e6, 2.2e8, 1.6e9", "RPBE": "9.4e3, 4.2e5, 3.1e7, 3.5e8", "fastest_over_slowest": "35, 17, 7.5, 4.8"}}, "sites_and_saddles_in_PBEsol": {"terrace site": {"nearest_neighbours_A": "1 Rh at 2.52, 2 Rh at 2.53", "distance_beyond_the_edge's_row_A": -3.75, "height_over_the_edge's_row_A": 2.06, "most_displaced_atom_of_the_slab": "Rh, by 0.05 Å", "adatom's_Bader_charge_e": -0.22, "adatom's_Hirshfeld_moment_muB": 0.0, "change_in_the_work_function_eV": -0.18, "atoms_around_the_adatom_A": "Pt 0.00 0.00 0.00; Rh 0.00 -1.91 -1.65; Rh 1.36 0.40 -2.09; Rh -1.36 0.40 -2.09; Rh 2.68 -1.87 -1.67; Rh -2.68 -1.87 -1.67; Rh 0.00 2.68 -2.57"}, "saddle on the terrace": {"energy_over_the_terrace_site_eV": 0.185, "nearest_neighbours_A": "2 Rh at 2.46", "distance_beyond_the_edge's_row_A": -3.35, "height_over_the_edge's_row_A": 2.04, "most_displaced_atom_of_the_slab": "Rh, by 0.11 Å", "adatom's_Bader_charge_e": -0.23, "adatom's_Hirshfeld_moment_muB": 0.0, "change_in_the_work_function_eV": -0.16, "adatom's_rough_share_of_the_motion_along_the_path": 0.96, "atoms_around_the_adatom_A": "Pt 0.00 0.00 0.00; Rh -0.74 -1.57 -1.74; Rh 0.69 0.84 -2.21; Rh 1.95 -1.45 -1.68; Rh -1.99 0.76 -2.11; Rh 0.65 -3.71 -1.33; Rh 3.34 0.78 -2.18; Rh -3.38 -1.48 -1.73; Rh -0.69 3.07 -2.63"}, "site at the brink": {"energy_over_the_terrace_site_eV": -0.065, "nearest_neighbours_A": "3 Rh at 2.52", "distance_beyond_the_edge's_row_A": -0.69, "height_over_the_edge's_row_A": 2.01, "most_displaced_atom_of_the_slab": "Rh, by 0.05 Å", "adatom's_Bader_charge_e": -0.25, "adatom's_Hirshfeld_moment_muB": 0.0, "change_in_the_work_function_eV": -0.13, "atoms_around_the_adatom_A": "Pt 0.00 0.00 0.00; Rh -1.36 -1.11 -1.81; Rh 1.36 -1.11 -1.81; Rh 0.00 1.18 -2.23; Rh -2.68 1.14 -2.23; Rh 2.69 1.14 -2.23; Rh 0.00 -0.85 -4.04"}, "saddle of the descent by a hop": {"energy_over_the_terrace_site_eV": 0.523, "nearest_neighbours_A": "2 Rh at 2.42", "distance_beyond_the_edge's_row_A": 0.94, "height_over_the_edge's_row_A": 1.79, "most_displaced_atom_of_the_slab": "Rh, by 0.09 Å", "adatom's_Bader_charge_e": -0.25, "adatom's_Hirshfeld_moment_muB": 0.0, "change_in_the_work_function_eV": -0.02, "adatom's_rough_share_of_the_motion_along_the_path": 0.98, "atoms_around_the_adatom_A": "Pt 0.00 0.00 0.00; Rh -1.41 0.55 -1.89; Rh 1.41 0.55 -1.89; Rh 0.00 2.76 -2.33; Rh -1.34 -1.46 -3.59; Rh 1.34 -1.46 -3.60"}, "saddle of the descent by exchange": {"energy_over_the_terrace_site_eV": 0.424, "nearest_neighbours_A": "1 Rh at 2.42, 1 Rh at 2.48, 1 Rh at 2.64, 1 Rh at 2.73", "distance_beyond_the_edge's_row_A": -0.53, "height_over_the_edge's_row_A": 1.4, "most_displaced_atom_of_the_slab": "Rh, by 1.27 Å, with its neighbours 1 Rh at 2.38, 1 Rh at 2.39, 1 Pt at 2.42, 1 Rh at 2.65, 1 Rh at 2.79 Å", "adatom's_Bader_charge_e": -0.29, "adatom's_Hirshfeld_moment_muB": 0.0, "change_in_the_work_function_eV": 0.03, "adatom's_rough_share_of_the_motion_along_the_path": 0.39, "atoms_around_the_adatom_A": "Pt 0.00 0.00 0.00; Rh -1.16 -1.80 -1.12; Rh 0.97 1.53 -1.70; Rh 2.22 -0.74 -1.22; Rh -1.72 1.39 -1.60; Rh -3.29 -0.73 -1.20; Rh 0.92 -0.56 -3.44; Rh -1.73 -0.58 -3.40"}, "site at the step's foot": {"energy_over_the_terrace_site_eV": -1.234, "nearest_neighbours_A": "2 Rh at 2.56, 2 Rh at 2.63, 1 Rh at 2.67", "distance_beyond_the_edge's_row_A": 2.28, "height_over_the_edge's_row_A": 0.01, "most_displaced_atom_of_the_slab": "Rh, by 0.06 Å", "adatom's_Bader_charge_e": -0.26, "adatom's_Hirshfeld_moment_muB": 0.0, "change_in_the_work_function_eV": 0.01, "atoms_around_the_adatom_A": "Pt 0.00 0.00 0.00; Rh 1.38 0.20 -2.15; Rh -1.38 0.20 -2.15; Rh -1.35 2.22 -0.43; Rh 1.35 2.22 -0.43; Rh 0.00 -2.06 -1.70; Rh 0.00 2.47 -2.66; Rh 2.68 -2.06 -1.75; Rh -2.68 -2.06 -1.75"}, "saddle along the step's foot": {"energy_over_the_terrace_site_eV": -0.524, "nearest_neighbours_A": "1 Rh at 2.45, 1 Rh at 2.65, 1 Rh at 2.67, 1 Rh at 2.73", "distance_beyond_the_edge's_row_A": 2.75, "height_over_the_edge's_row_A": -0.03, "most_displaced_atom_of_the_slab": "Rh, by 0.18 Å", "adatom's_Bader_charge_e": -0.24, "adatom's_Hirshfeld_moment_muB": 0.0, "change_in_the_work_function_eV": -0.02, "adatom's_rough_share_of_the_motion_along_the_path": 0.96, "atoms_around_the_adatom_A": "Pt 0.00 0.00 0.00; Rh -0.09 0.70 -2.34; Rh -0.09 2.60 -0.50; Rh 1.25 -1.58 -1.75; Rh -1.41 -1.57 -1.74; Rh 2.60 0.67 -2.18; Rh -2.77 0.67 -2.19; Rh 2.60 2.67 -0.50; Rh -2.77 2.68 -0.50; Rh -0.09 -3.89 -1.34; Rh 1.26 2.95 -2.71"}}, "clean_surface": {"work_function_eV": {"PBEsol": 5.1, "r²SCAN+rVV10": 5.03, "RPBE": 4.79}, "largest_Hirshfeld_moment_of_an_atom_muB": {"PBEsol": 0.0, "r²SCAN+rVV10": 0.74, "RPBE": 0.0}}, "free_atom": {"moment_muB": {"PBEsol": 2.0, "r²SCAN+rVV10": 2.0, "RPBE": 2.0}, "has_fractional_occupations_in": ["PBEsol"]}, "notes_on_the_results": {"doubts": ["The clean slab is magnetic in r²SCAN+rVV10 (up to 0.74 μB on an atom), but not in PBEsol and RPBE. That magnetism may be an error of the functional, which its values then carry."]}, "run_times": ["r²SCAN+rVV10 relaxation of a bulk metal in the DFT code (1 atoms): 9 s on 8 vCPUs (AMD EPYC).", "r²SCAN+rVV10 relaxation of a clean slab (80 atoms): 2,381 s on 16 vCPUs (AMD EPYC).", "PBEsol relaxation of a bulk metal in the DFT code (1 atoms): 8 s on 8 vCPUs (AMD EPYC).", "PBEsol relaxation of a clean slab, 2 runs (80 atoms): 177 to 420 s each on 16 vCPUs (AMD EPYC).", "search for sites and paths on the learned potential PET-MAD-S v1.6.0 (81 atoms): 274 s on 8 vCPUs (Intel Xeon).", "PBEsol single points that steer the search in the DFT code, 7 runs (81 atoms): 11 to 24 s each on one H100.", "search for sites and paths on the learned potential PET-MAD-S v1.6.0, corrected to the DFT points so far, 2 runs (81 atoms): 327 to 509 s each on 8 vCPUs (AMD EPYC, Intel Xeon).", "PBEsol points that settle a minimum, and its search for lower states, in the DFT code, 3 runs (81 atoms): 35 to 42 s each on one H100.", "PBEsol points that settle a saddle, and its search for lower states, in the DFT code, 4 runs (81 atoms): 33 to 63 s each on one H100.", "PBEsol single point of a clean slab, with the search for lower states, in the DFT code (80 atoms): 501 s on 16 vCPUs (AMD EPYC).", "PBEsol states of a free atom in the DFT code (1 atoms): 16 s on 8 vCPUs (AMD EPYC).", "PBEsol single points for the adatom's vibrations in the DFT code, 6 runs (81 atoms): 19 to 40 s each on one H100.", "r²SCAN+rVV10 single point of a clean slab, with the search for lower states, in the DFT code (80 atoms): 1,164 s on 16 vCPUs (Intel Xeon).", "r²SCAN+rVV10 states of a free atom in the DFT code (1 atoms): 323 s on 8 vCPUs (AMD EPYC).", "r²SCAN+rVV10 points that settle a minimum, and its search for lower states, in the DFT code, 3 runs (81 atoms): 61 to 75 s each on one H100.", "r²SCAN+rVV10 points that settle a saddle, and its search for lower states, in the DFT code, 4 runs (81 atoms): 78 to 99 s each on one H100.", "RPBE relaxation of a bulk metal in the DFT code (1 atoms): 8 s on 8 vCPUs (AMD EPYC).", "RPBE relaxation of a clean slab, 2 runs (80 atoms): 194 to 525 s each on 16 vCPUs (AMD EPYC).", "RPBE single point of a clean slab, with the search for lower states, in the DFT code (80 atoms): 476 s on 16 vCPUs (AMD EPYC).", "RPBE states of a free atom in the DFT code (1 atoms): 24 s on 8 vCPUs (AMD EPYC).", "RPBE points that settle a minimum, and its search for lower states, in the DFT code, 3 runs (81 atoms): 33 to 54 s each on one H100.", "RPBE points that settle a saddle, and its search for lower states, in the DFT code, 4 runs (81 atoms): 41 to 71 s each on one H100."]}